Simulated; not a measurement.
{"formula": "Sr4Al6O12(SO4)", "space_group": "I-43m", "property": "lattice thermal conductivity", "of": {"temperature_K": 300}, "method": {"name": "harmonic phonons by finite displacements in r²SCAN", "program": "Our DFT code for the forces and phonopy 4.13 for the interpolation, with our own scripts for the force constants and sums", "known_error": "In our tests of r²SCAN, 11 of 136 crystals with a measured structure had an imaginary mode, and in 7 crystals whose lowest mode was at 20i to 73i cm⁻¹, VASP's lay within 9 cm⁻¹ of it."}, "notes": ["The remaining notes are on the crystal's structure and ground state.", "The gap in r²SCAN is typically 20 to 30% too narrow, by our tests."], "caution": "Some of these results are doubtful; see the notes after them.", "values": {"conductivity_W_per_m_K": null}, "structure": {"cell": {"a": 9.494}, "sites": [["Sr", "8c", 0.2374, 0.2374, 0.2374], ["Al", "12d", 0.25, 0.5, 0], ["S", "2a", 0, 0, 0], ["O", "8c", 0.0899, 0.0899, 0.0899], ["O", "24g", 0.1588, 0.1588, 0.4902]], "relaxed_in": "r²SCAN", "starting_structure": "a calculated one from the Open Quantum Materials Database"}, "ground_state": {"method": "r²SCAN", "program": "our DFT code", "energy_above_hull_meV_per_atom": 9, "magnetic_order": "none"}, "notes_on_the_results": {"notes": ["No conductivity was calculated, since the Boltzmann equation needs every phonon to be real.", "There are imaginary modes at 3 of the 3 wavevectors that were calculated. The lowest calculated mode is 62i cm⁻¹ at N. It has 96% of its kinetic energy on O. O moves furthest. So the crystal would distort at 0 K, unless zero-point motion prevents it. Heat can make such a structure stable, which harmonic phonons can't show.", "The remaining notes are on the crystal's structure and ground state.", "The crystal lies 9 meV per atom above another structure of this formula, in space group Aem2."]}, "run_times": {"this_property": ["Our DFT code, r²SCAN single point (27 atoms, 32 k-points): 19 s on 4 vCPUs (AMD EPYC).", "Our DFT code, r²SCAN single point, 39 runs: from 9 s (27 atoms, 32 k-points) to 35 s (54 atoms, 16 k-points) on 16 vCPUs, summing to 12 min.", "Our DFT code, r²SCAN DFPT permittivity and Born charges with their ground state (27 atoms, 3×3×3 k-mesh, further k-points of its own for the field's response): 16 s on 16 vCPUs (AMD EPYC).", "phonopy, phonon spectrum and thermal properties from given force constants (27 atoms): 4 s on 4 vCPUs (AMD EPYC).", "phonopy, phonon density of states from given force constants (27 atoms): 2 s on 4 vCPUs (AMD EPYC).", "Together these used 3.4 vCPU-hours."]}}